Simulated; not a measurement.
{"formula": "HfNi12Zn3", "space_group": "P4/mmm", "property": "plasma frequency and Fermi velocity", "method": {"name": "r²SCAN", "program": "The DFT code and BoltzTraP2 26.3.1", "known_error": "In our tests on 28 metals, its plasma frequencies missed the measured ones by 13% in the median and were mostly too high, most of all in the magnets Fe and FeSn, at 1.7 and 2.6 times the measured."}, "notes": ["BoltzTraP2 interpolated the bands from 735 irreducible k-points. The sums over the Fermi surface are at 300 K, without spin–orbit coupling. The plasma frequency is Drude's, unscreened. All electrons are taken to have one mean free path λ, which isn't calculated. Correlations that make electrons heavier are left out.", "These are the figures of the magnetic order that is given, and can change much with that order.", "The remaining notes are on the crystal's structure and ground state.", "r²SCAN can give a metal moments that are too large, or that the real one lacks, and can choose the wrong order."], "caution": "The crystal's structure or ground state is in some doubt; see the notes after the results.", "structure": {"cell": {"a": 3.6, "c": 14.099}, "sites": [["Hf", "1a", 0, 0, 0], ["Ni", "1c", 0.5, 0.5, 0], ["Ni", "1d", 0.5, 0.5, 0.5], ["Ni", "2h", 0.5, 0.5, 0.2558], ["Ni", "4i", 0, 0.5, 0.1345], ["Ni", "4i", 0, 0.5, 0.378], ["Zn", "1b", 0, 0, 0.5], ["Zn", "2g", 0, 0, 0.2569]], "relaxed_in": "r²SCAN", "starting_structure": "a calculated one, made by putting other elements into a structure from the Materials Project or the Crystallography Open Database and relaxing it with the learned potential PET-OMat"}, "values": {"plasma_frequency_eV": 3.47, "rms_fermi_velocity_1e5_m_per_s": 2.88, "resistivity_times_mean_free_path_1e-16_ohm_m2": 14.3, "lowest_plasma_frequency_eV": 2.41, "highest_plasma_frequency_eV": 3.89, "resistivity_times_mean_free_path_along_best_axis_1e-16_ohm_m2": 11.3, "resistivity_times_mean_free_path_along_worst_axis_1e-16_ohm_m2": 30.0, "spin_polarisation_of_current_percent": 11}, "ground_state": {"method": "r²SCAN", "program": "dft", "energy_above_hull_meV_per_atom": 23, "magnetic_order": "ferromagnetic", "kind_of_order_is_decided_in_this_method": false}, "notes_on_the_results": {"notes": ["The plasma frequency is 3.89 eV in the ab plane and 2.41 along c, with a root mean square of 3.47.", "The resistivity times λ is 11.3 × 10⁻¹⁶ Ω m² in the ab plane and 30.0 along c, with a harmonic mean of 14.3.", "The mean plasma frequency is 2.59 eV for the majority spin and 2.31 eV for the minority spin, which add in squares. In these sums the two spins have 0.11 and 0.53 states per eV and atom, with root-mean-square velocities of 5.17 and 2.10 × 10⁵ m/s. With one relaxation time, the current's spin polarisation is 11%, in favour of the majority spin.", "The remaining notes are on the crystal's structure and ground state.", "The magnetic order is undecided, since the lowest states are too close to rank with confidence."]}, "run_times": {"this_property": ["r²SCAN single point with band energies, 12 runs (16 atoms, 1,296 k-points, spin-polarised): from 53 s (bands at 245 k-points) to 2.8 min (bands at 160 k-points) on 16 vCPUs, summing to 22 min.", "BoltzTraP2, band interpolation and Boltzmann transport, 4 runs (16 atoms, 31 bands): from 9 s (56 irreducible k-points) to 17 s (735 irreducible k-points) on 4 vCPUs (AMD EPYC), summing to 47 s.", "Together these used 5.8 vCPU-hours."]}}